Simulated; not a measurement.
{"formula": "LiPaNSe", "space_group": "R-3m", "property": "electric field gradients and quadrupole couplings", "method": {"name": "r²SCAN", "program": "dft", "known_error": "In our tests on 74 crystals, none a known magnet or with a U, 83 quadrupole couplings lay typically 10% from the measured ones, but small ones can be far off, and in four salts with nearly degenerate d orbitals Fe's Mössbauer splittings were mostly 1.6 to 3 times too large."}, "notes": ["The gradients are for atoms at rest. Vzz is the tensor's principal value of largest size. A coupling is the size of eQVzz/h, for the isotope's tabulated quadrupole moment Q (Stone, IAEA, INDC(NDS)-0833, 2021).", "Spin–orbit coupling is left out, which can move the gradients at and beside Pa. In our tests it moved some heavy elements' by next to nothing, and Bi's in Bi₂Se₃ by over half.", "The gradients are those of the magnetic state, whose order, uneven filling of the orbitals or slight distortion can give a site a gradient or an asymmetry that the structure's symmetry forbids. Where it makes a site's atoms differ, the largest is given. An NQR line leaves out the hyperfine field of that order, which would split it.", "The remaining notes are on the crystal's structure and ground state.", "Few compounds of Pa have been made, so a missing competing phase is likelier than usual.", "A partly filled 5f shell has several states in r²SCAN, and a calculation can end in one that is up to 0.1 eV per atom above the lowest, with another gap and another ranking of the magnetic orders.", "r²SCAN puts the filled 5f levels of protactinium too high and the empty ones too low, so the real gap may be much wider than r²SCAN's.", "r²SCAN can choose the wrong magnetic order, or give one to a crystal that really has none."], "caution": "The crystal's structure or ground state is in some doubt; see the notes after the results.", "structure": {"cell": {"a": 3.953, "c": 31.629}, "sites": [["Li", "6c", 0, 0, 0.1941], ["Pa", "6c", 0, 0, 0.3768], ["N", "6c", 0, 0, 0.3063], ["Se", "6c", 0, 0, 0.1106]], "relaxed_in": "r²SCAN", "starting_structure": "a calculated one from the Alexandria database"}, "values": {"sites": {"Li": {"Vzz_1e21_V_per_m2": 0.022, "asymmetry": 0.0, "isotope": "7Li", "quadrupole_coupling_size_MHz": 0.021, "highest_NQR_line_MHz": 0.011}, "Pa": {"Vzz_1e21_V_per_m2": null}, "N": {"Vzz_1e21_V_per_m2": -0.53, "asymmetry": 0.0, "Vzz_axis": "along c (towards a neighbouring Pa)", "isotope": "14N", "quadrupole_coupling_size_MHz": 0.262, "highest_NQR_line_MHz": 0.197}, "Se": {"Vzz_1e21_V_per_m2": 4.38, "asymmetry": 0.0}}}, "ground_state": {"method": "r²SCAN", "program": "dft", "energy_above_hull_meV_per_atom": 36, "magnetic_order": "antiferromagnetic"}, "notes_on_the_results": {"notes": ["In 10²¹ V/m², Vzz comes out as +16.2 (asymmetry 0.00) at Pa. That isn't given as a value, since the f shell may be partly filled, and this calculation can't be relied on for which of its orbitals are filled.", "By Löwdin's projections, N's p orbital along the axis of Vzz holds 1.33 electrons, and the two across it 1.31 each on average. These counts move charge from anions to cations, so they compare only between sites with like neighbours, and to about 0.03 electron. In our tests an imbalance of under 0.2 electron followed the gradient poorly.", "The remaining notes are on the crystal's structure and ground state.", "The ground state's moments on protactinium are the spins alone, without the orbital moments that spin–orbit coupling brings. The real moments on protactinium, and their order, may be quite different, or they may vanish."]}, "run_times": {"this_property": ["r²SCAN single point with electric field gradients (8 atoms, 338 k-points, spin-polarised): 2.6 min on 4 vCPUs (Intel Xeon).", "r²SCAN single point (8 atoms, 338 k-points, spin-polarised): 2.4 min on 4 vCPUs (Intel Xeon).", "Together these used 20 vCPU-minutes."]}}